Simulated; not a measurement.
{"formula": "FrNpF6", "space_group": "P-1", "property": "relaxed structure and formation energy", "method": {"name": "r²SCAN+U (U = 1 eV on Np)", "program": "dft", "known_error": "On 18 oxides and halides of Np and Pu in our tests, each left out of the fit of its elements' energies, it missed measured formation enthalpies by 0.04 eV per atom on average, but, partly against estimated enthalpies, it put some halides 0.05 to 0.27 too low."}, "notes": ["DFT took every step of the relaxation. No distortion of lower symmetry was looked for, except any that an order of spins or orbitals brings, so the crystal may be unstable against one.", "The values with spin–orbit coupling rest on a further run, with no atom moved and the spins started along c. All the others leave it out.", "The hull is built from a list of measured and predicted phases of these elements, in the same method. Most of those were relaxed by a learned potential and then loosely by DFT, which in a few left the potential's cell as it was.", "The energies of the metals with a U, and of O₂, F₂ and Cl₂, each have a shift that is fitted to measured formation enthalpies.", "In our tests on halides, partly against estimated enthalpies, the method favoured trivalent Np too much, by up to 0.25 eV per atom, which bears on the energy above the hull.", "A label such as F1 counts that element's sites, in the structure's order.", "The formation energy is relative to bcc Fr (a calculated form, as the solid has never been made), Np's fitted energy and F₂'s fitted energy.", "Nearly all the compounds of Fr from which the hull is built are copies of like elements' compounds, so a missing competing phase is likelier than usual.", "The moments on neptunium are the spins alone, without the orbital moment, which opposes the spin and is usually as large or larger. The real moments on neptunium, and their order, may be quite different, or they may vanish.", "Francium and neptunium have no stable isotopes, so this crystal is radioactive.", "The formation energy isn't corrected for spin–orbit coupling.", "In our tests on NpO₂ and PuO₂, the gap in r²SCAN+U was 0.9 to 1.4 eV too narrow (against the measured gaps in McCleskey et al., J. Appl. Phys. 113, 013515, 2013).", "With spin–orbit coupling a gap in r²SCAN+U is usually too narrow, so it needn't be nearer the real one than the gap without.", "r²SCAN+U can choose the wrong magnetic order, or give one to a crystal that really has none."], "caution": "Some of these results are doubtful; see the notes after them.", "values": {"formation_energy_eV_per_atom": -3.47, "energy_above_hull_meV_per_atom": 0, "band_gap_eV": 2.06, "gap_is_direct": true, "least_direct_gap_eV": 2.06, "density_g_per_cm3": 5.92, "volume_Å3_per_atom": 20.14, "magnetic_order": "ferromagnetic", "kind_of_order_is_decided_in_this_method": false, "net_moment_μB_per_formula_unit": 2.0, "band_gap_with_spin_orbit_eV": 1.73, "dimensions_of_bonding": 3, "is_polar": false, "nearest_neighbours_Å": {"Np–F": 2.07, "Fr–F": 3.16}, "neighbours": {"Fr": "12 F at 3.16 to 3.53 Å [distorted FrF₁₂ cuboctahedron]", "Np": "6 F at 2.07 Å [NpF₆ octahedron, angles 86 to 94°]", "F1": "1 Np at 2.07 Å and 2 Fr at 3.16 and 3.53 Å", "F2": "1 Np at 2.07 Å and 2 Fr at 3.18 and 3.40 Å", "F3": "1 Np at 2.07 Å and 2 Fr at 3.18 and 3.38 Å"}, "lowest_mixture_of_other_formulas": [{"formula": "Fr2NpF7", "space_group": "C2/c", "share_of_atoms": 0.568, "formation_energy_eV_per_atom": -3.376, "structure_is_by_analogy": true}, {"formula": "NpF6", "space_group": "Pnma", "share_of_atoms": 0.239, "formation_energy_eV_per_atom": -3.188, "structure_is_from": "the Materials Project"}, {"formula": "FrNp3F13", "space_group": "Pmc2_1", "share_of_atoms": 0.193, "formation_energy_eV_per_atom": -3.879, "structure_is_by_analogy": true}], "energy_above_that_mixture_meV_per_atom": -42}, "structure": {"cell": {"a": 5.369, "b": 5.395, "c": 5.662, "alpha": 95.39, "beta": 95.58, "gamma": 96.79}, "sites": [["Fr", "1a", 0, 0, 0], ["Np", "1h", 0.5, 0.5, 0.5], ["F", "2i", 0.1672, 0.3085, 0.5806], ["F", "2i", 0.3161, 0.5801, 0.1826], ["F", "2i", 0.4246, 0.824, 0.6924]], "relaxed_in": "r²SCAN+U (U = 1 eV on Np)", "before_relaxation": {"source": "a guess, made by putting other elements into another crystal's structure, with its cell estimated from like compounds, by learned potentials and a fit to DFT's volumes", "space_group": "R-3", "cell": {"a": 8.364, "c": 8.625}, "sites": [["Fr", "3a", 0, 0, 0], ["Np", "3b", 0, 0, 0.5], ["F", "18f", 0.0559, 0.2222, 0.6445]]}}, "notes_on_the_results": {"notes": ["The lowest orders that were compared lie within 1 meV per magnetic atom of each other, so in this method the crystal would order only below about 10 K, if at all, unless other pairs of spins couple more strongly.", "The crystal's relaxation began in space group R-3 with 8 atoms in the primitive cell, and didn't keep that symmetry.", "Another structure of this formula, one built by analogy with a form of CsUF₆, in space group R-3, lies 1 meV per atom above the crystal, which counts as a tie, and has nearly the same volume.", "The magnetic order is undecided, since the lowest states are too close to rank with confidence.", "Occupations of the f shells' natural orbitals, out of 1 for each spin, with U = 1 eV on Np: Np, majority 1.00, 0.99, 0.25, 0.24, 0.16, 0.09, 0.08 and minority 0.16 × 3, 0.08, 0.07, 0.05, 0.00. These 5f orbitals are found without spin–orbit coupling, which would mix them, so the real states are combinations of them.", "The electrons with a U may settle in several states, and this is the lowest that a search found in this cell. The orbitals with a U have less symmetry than the starting structure, and the atoms were free to follow. An order of f orbitals can distort a crystal far more here than it really does.", "The band gap is direct, at the zone-boundary point k = (0, 0.5, 0). Both edges of the gap belong to the majority spin. The valence bands are as high at the zone-boundary point k = (0, 0.5, −0.5), to within 0.01 eV. Here k is in the reciprocal axes of the conventional cell."]}, "run_times": {"relaxation_and_ground_state": ["r²SCAN+U single point, 11 runs (8 atoms): from 18 s (60 k-points, light settings) to 51 s (54 k-points, spin-polarised) on 4 vCPUs (Intel Xeon), summing to 7.1 min.", "r²SCAN+U single point, 9 runs (spin-polarised): from 7 s (16 atoms, 30 k-points, light settings) to 61 s (16 atoms, 140 k-points) on 16 vCPUs, summing to 3.0 min.", "r²SCAN+U search for the lowest filling of the orbitals, 3 runs (8 atoms, spin-polarised, light settings): from 26 s (16 k-points) to 2.2 min (3×3×3 k-mesh) on 4 vCPUs (Intel Xeon), summing to 3.1 min.", "r²SCAN+U relaxation (8 atoms, 54 k-points, spin-polarised, 17 steps): 5.8 min on 4 vCPUs (Intel Xeon).", "r²SCAN+U relaxation, 4 runs (8 atoms, spin-polarised): from 23 s (60 k-points, 2 steps) to 1.7 min (280 k-points, 2 steps) on 16 vCPUs (Intel Xeon), summing to 5.0 min.", "r²SCAN+U relaxation, stopped by an error (8 atoms, 60 k-points, spin-polarised, 30 steps): 2.2 min on 16 vCPUs (AMD EPYC).", "r²SCAN+U single point with band energies, 2 runs (8 atoms, 280 k-points, spin-polarised): 32 s (bands at 218 k-points) and 38 s (bands at 29 k-points) on 16 vCPUs (Intel Xeon).", "r²SCAN+U single point with band energies (8 atoms, 40 k-points, bands at 16 k-points, spin-polarised): 35 s on 4 vCPUs (Intel Xeon).", "r²SCAN+U+SOC single point with band energies, 2 runs (8 atoms, 40 k-points): 54 s (bands at 16 k-points) and 2.0 min (with a search for the band edges over many further k-points) on 16 vCPUs (Intel Xeon).", "Together these used 4.9 vCPU-hours."]}}